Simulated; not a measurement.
{"formula": "TbInO3", "space_group": "P6_3cm", "property": "formation and cohesive energy", "units": {"formation energy": "eV per atom"}, "notes": ["The measured volume is a single paper's, mostly at room temperature, and other papers' can differ from it by 1 or 2%.", "These energies are for 0 K, without zero-point motion, and without spin–orbit coupling unless their method names it.", "The starting structure is a measured one from the Crystallography Open Database, with 30 atoms in the primitive cell.", "Our PAW files hold the 4f electrons of Tb in the core, as those of a trivalent ion, so its 4f moments and levels are left out unless a method treats that shell by name.", "A method without structure_from relaxed the crystal itself. Its time sums all of its runs on this crystal, with any search of magnetic orders. A method with structure_from starts from that ground state, whose runs its time leaves out, and so does one with relaxed_again_from, which then relaxes the crystal by its own method. Runs on elements and free atoms, which many crystals share, are mostly left out too. Machines differ, so like runs' times can differ severalfold. K-points are counted before symmetry."], "calculated": {"the local density approximation": [{"method": "LDA", "program": "our DFT code", "notes": ["Its PAW files were made for PBE, and in tests two programs' LDA formation energies typically differed by 0.01 eV per atom, and by 0.02 in oxides."], "values": {"formation energy": -2.889}, "volume_above_measured_percent": -3.8, "vCPU_hours": 0.29, "longest_run": "Our DFT code, LDA relaxation (30 atoms, 32 k-points, 5 steps): 55 s on 4 vCPUs (AMD EPYC)"}], "GGAs": [{"method": "BLYP", "program": "our DFT code", "values": {"formation energy": -2.638}, "volume_above_measured_percent": 6.0, "vCPU_hours": 0.38, "longest_run": "Our DFT code, BLYP relaxation (30 atoms, 32 k-points, 8 steps): 94 s on 4 vCPUs (AMD EPYC)"}, {"method": "PBE", "program": "VASP 6.6.1", "values": {"formation energy": -2.557}, "volume_above_measured_percent": 2.6}, {"method": "PBE", "program": "our DFT code", "values": {"formation energy": -2.548}, "volume_above_measured_percent": 2.8, "vCPU_hours": 0.35, "longest_run": "Our DFT code, PBE relaxation (30 atoms, 32 k-points, 7 steps): 76 s on 4 vCPUs (AMD EPYC)"}, {"method": "PBEsol", "program": "our DFT code", "values": {"formation energy": -2.636}, "volume_above_measured_percent": -1.0, "vCPU_hours": 0.31, "longest_run": "Our DFT code, PBEsol relaxation (30 atoms, 32 k-points, 6 steps): 64 s on 4 vCPUs (AMD EPYC)"}, {"method": "PBEsol", "program": "VASP 6.6.1", "values": {"formation energy": -2.65}, "volume_above_measured_percent": -1.1}, {"method": "revPBE", "program": "our DFT code", "values": {"formation energy": -2.401}, "volume_above_measured_percent": 4.8, "vCPU_hours": 0.33, "longest_run": "Our DFT code, revPBE relaxation (30 atoms, 32 k-points, 8 steps): 95 s on 4 vCPUs (AMD EPYC)"}, {"method": "RPBE", "program": "our DFT code", "values": {"formation energy": -2.389}, "volume_above_measured_percent": 5.5, "vCPU_hours": 0.31, "longest_run": "Our DFT code, RPBE relaxation (30 atoms, 32 k-points, 8 steps): 89 s on 4 vCPUs (AMD EPYC)"}], "GGAs with dispersion forces": [{"method": "BEEF-vdW", "program": "VASP 6.6.1", "values": {"formation energy": -2.587}, "volume_above_measured_percent": 3.9}, {"method": "optB86b-vdW", "program": "VASP 6.6.1", "values": {"formation energy": -2.739}, "volume_above_measured_percent": 0.6}, {"method": "optB88-vdW", "program": "VASP 6.6.1", "values": {"formation energy": -2.809}, "volume_above_measured_percent": 1.6}, {"method": "PBE+D3", "program": "our DFT code", "values": {"formation energy": -2.625}, "volume_above_measured_percent": 1.0, "vCPU_hours": 0.34, "longest_run": "Our DFT code, PBE+D3 relaxation (30 atoms, 32 k-points, 6 steps): 67 s on 4 vCPUs (AMD EPYC)", "notes_on_the_results": {"notes": ["Its formation energy is from hcp Tb (space group P6_3/mmc), fcc In (space group Fm-3m, not its usual form) and O₂ molecules."]}}, {"method": "rev-vdW-DF2", "program": "VASP 6.6.1", "values": {"formation energy": -2.726}, "volume_above_measured_percent": 0.8}, {"method": "revPBE+D3", "program": "our DFT code", "values": {"formation energy": -2.552}, "volume_above_measured_percent": 1.3, "vCPU_hours": 0.32, "longest_run": "Our DFT code, revPBE+D3 relaxation (30 atoms, 32 k-points, 6 steps): 70 s on 4 vCPUs (AMD EPYC)", "notes_on_the_results": {"notes": ["Its formation energy is from hcp Tb (space group P6_3/mmc), fcc In (space group Fm-3m, not its usual form) and O₂ molecules."]}}, {"method": "rVV10", "program": "VASP 6.6.1", "values": {"formation energy": -2.746}, "volume_above_measured_percent": 3.8, "notes_on_the_results": {"notes": ["Its formation energy is from hcp Tb (space group P6_3/mmc), fcc In (space group Fm-3m, not its usual form) and O₂ molecules."]}}, {"method": "vdW-DF-cx", "program": "VASP 6.6.1", "values": {"formation energy": -2.687}, "volume_above_measured_percent": -0.4}, {"method": "vdW-DF2", "program": "VASP 6.6.1", "values": {"formation energy": -2.822}, "volume_above_measured_percent": 7.9}, {"method": "vdW-DF3-opt2", "program": "VASP 6.6.1", "values": {"formation energy": -2.76}, "volume_above_measured_percent": 0.4}], "meta-GGAs": [{"method": "LAK", "program": "VASP 6.6.1", "values": {"formation energy": -2.916}, "volume_above_measured_percent": 2.6}, {"method": "MS2", "program": "VASP 6.6.1", "values": {"formation energy": -2.607}, "volume_above_measured_percent": -0.9}, {"method": "revTPSS", "program": "VASP 6.6.1", "notes": ["In our tests this functional took one or more elements, which it isn't run on, to energies that seem too low by over 0.1 eV per atom. A compound could do the same."], "values": {"formation energy": -2.6}, "volume_above_measured_percent": 0.6}, {"method": "r²SCAN", "program": "our DFT code", "values": {}, "volume_above_measured_percent": -0.1, "vCPU_hours": 0.27, "longest_run": "Our DFT code, r²SCAN single point with band energies (30 atoms, 32 k-points, bands at 40 k-points): 33 s on 16 vCPUs (AMD EPYC)"}, {"method": "r²SCAN", "program": "VASP 6.6.1", "values": {}, "volume_above_measured_percent": -0.2}, {"method": "r²SCAN+D3", "program": "our DFT code", "values": {}, "volume_above_measured_percent": -0.9, "vCPU_hours": 0.22, "longest_run": "Our DFT code, r²SCAN+D3 single point (30 atoms, 108 k-points): 30 s on 4 vCPUs (AMD EPYC)", "notes_on_the_results": {"notes": ["Its formation energy is from hcp Tb (space group P6_3/mmc; taken without spin, though weak 5d moments would lower it by about 20 meV per atom), fcc In (space group Fm-3m, not its usual form) and O₂ molecules."]}}, {"method": "r²SCAN+D4", "program": "our DFT code", "values": {}, "volume_above_measured_percent": -0.8, "vCPU_hours": 0.25, "longest_run": "Our DFT code, r²SCAN+D4 single point (30 atoms, 108 k-points): 27 s on 4 vCPUs (AMD EPYC)", "notes_on_the_results": {"notes": ["Its formation energy is from hcp Tb (space group P6_3/mmc; taken without spin, though weak 5d moments would lower it by about 20 meV per atom), fcc In (space group Fm-3m, not its usual form) and O₂ molecules."]}}, {"method": "r²SCAN+rVV10", "program": "our DFT code", "values": {}, "volume_above_measured_percent": -1.0, "vCPU_hours": 0.45, "longest_run": "Our DFT code, r²SCAN+rVV10 single point (30 atoms, 32 k-points, spin-polarised): 34 s on 4 vCPUs (AMD EPYC)"}, {"method": "SCAN", "program": "VASP 6.6.1", "values": {"formation energy": -2.86}, "volume_above_measured_percent": -1.1}], "hybrid functionals": [{"method": "B3LYP", "program": "our DFT code", "values": {"formation energy": -2.794}, "volume_above_measured_percent": 2.6, "vCPU_hours": 3.2, "longest_run": "Our DFT code, B3LYP relaxation (30 atoms, 18 k-points, 5 steps): 6.6 min on 16 vCPUs (AMD EPYC)"}, {"method": "HSE06", "program": "our DFT code", "values": {"formation energy": -2.663}, "volume_above_measured_percent": -0.4, "vCPU_hours": 3.1, "longest_run": "Our DFT code, HSE06 relaxation (30 atoms, 18 k-points, 5 steps): 7.7 min on 16 vCPUs (AMD EPYC)"}, {"method": "HSE06+D3", "program": "our DFT code", "values": {"formation energy": -2.744}, "volume_above_measured_percent": -2.5, "vCPU_hours": 3.3, "longest_run": "Our DFT code, HSE06+D3 relaxation (30 atoms, 18 k-points, 5 steps): 6.2 min on 16 vCPUs (AMD EPYC)", "notes_on_the_results": {"notes": ["Its formation energy is from hcp Tb (space group P6_3/mmc, with weak ferromagnetic 5d moments in HSE06+D3), fcc In (space group Fm-3m, not its usual form) and O₂ molecules."]}}, {"method": "HSEsol", "program": "our DFT code", "values": {"formation energy": -2.75}, "volume_above_measured_percent": -2.8, "vCPU_hours": 3.2, "longest_run": "Our DFT code, HSEsol relaxation (30 atoms, 18 k-points, 7 steps): 9.3 min on 16 vCPUs (AMD EPYC)"}, {"method": "PBE0", "program": "our DFT code", "values": {}, "volume_above_measured_percent": -0.4, "vCPU_hours": 4.1, "longest_run": "Our DFT code, PBE0 relaxation (30 atoms, 18 k-points, 5 steps): 12 min on 16 vCPUs (AMD EPYC)"}, {"method": "r²SCAN0", "program": "our DFT code", "values": {"formation energy": -2.889}, "volume_above_measured_percent": -1.8, "vCPU_hours": 2.5, "longest_run": "Our DFT code, r²SCAN0 relaxation (30 atoms, 18 k-points, 6 steps): 5.8 min on 16 vCPUs (AMD EPYC)"}, {"method": "r²SCANh", "program": "our DFT code", "values": {"formation energy": -2.873}, "volume_above_measured_percent": -0.8, "vCPU_hours": 2.2, "longest_run": "Our DFT code, r²SCANh relaxation (30 atoms, 18 k-points, 4 steps): 5.4 min on 16 vCPUs (AMD EPYC)"}]}, "without_a_value": [{"methods": ["HSE06 in VASP"], "why": "Our set-up doesn't run it."}, {"methods": ["AM05 in VASP"], "why": "It ran, and gave no value of this that we count. Its report says: Elemental O couldn't be calculated in AM05, so there is no formation energy."}, {"methods": ["r²SCAN in ABINIT"], "why": "Our set-up doesn't run it."}, {"methods": ["r²SCAN-L in VASP"], "why": "Our set-up doesn't run it."}, {"methods": ["OFR2 in VASP"], "why": "Our set-up doesn't run it."}], "notes_on_the_results": {"notes_on_several_methods": [{"methods": ["r²SCAN", "r²SCAN+D3", "r²SCAN+D4", "r²SCAN+rVV10"]}]}}